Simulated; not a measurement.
{"formula": "Nb2Ni3Pt3", "space_group": "R32", "property": "plasma frequency and Fermi velocity", "method": {"name": "r²SCAN", "program": "The DFT code and BoltzTraP2 26.3.1", "known_error": "In our tests on 28 metals, its plasma frequencies missed the measured ones by 13% in the median and were mostly too high, most of all in the magnets Fe and FeSn, at 1.7 and 2.6 times the measured."}, "notes": ["BoltzTraP2 interpolated the bands from 710 irreducible k-points. The sums over the Fermi surface are at 300 K, without spin–orbit coupling. The plasma frequency is Drude's, unscreened. All electrons are taken to have one mean free path λ, which isn't calculated. Correlations that make electrons heavier are left out.", "These are the figures of the magnetic order that is given, and can change much with that order."], "caution": "The crystal's structure or ground state is in some doubt; see the notes after the results.", "values": {"plasma_frequency_eV": 2.94, "rms_fermi_velocity_1e5_m_per_s": 2.72, "resistivity_times_mean_free_path_1e-16_ohm_m2": 17.6, "lowest_plasma_frequency_eV": 2.87, "highest_plasma_frequency_eV": 3.08, "resistivity_times_mean_free_path_along_best_axis_1e-16_ohm_m2": 15.5, "resistivity_times_mean_free_path_along_worst_axis_1e-16_ohm_m2": 18.9}, "structure": {"cell": {"a": 7.102, "c": 7.776}, "sites": [["Nb", "6c", 0, 0, 0.2217], ["Ni", "9d", 0.2952, 0, 0], ["Pt", "9e", 0.7486, 0, 0.5]], "relaxed_in": "r²SCAN", "starting_structure": "a calculated one from the Alexandria database"}, "ground_state": {"method": "r²SCAN", "program": "dft", "energy_above_hull_meV_per_atom": 94, "magnetic_order": "antiferromagnetic", "kind_of_order_is_decided_in_this_method": false}, "notes_on_the_results": {"notes": ["The plasma frequency is 2.87 eV in the ab plane and 3.08 along c, with a root mean square of 2.94. On their own k-mesh, these sums have 0.64 states per eV and atom at the Fermi level.", "The resistivity times λ is 18.9 × 10⁻¹⁶ Ω m² in the ab plane and 15.5 along c, with a harmonic mean of 17.6.", "The remaining notes are on the crystal's structure and ground state.", "The magnetic order is undecided, since the lowest states are too close to rank with confidence. DFT often gives a metal weak moments that the real one lacks, so this one's may not be real."]}, "run_times": {"this_property": ["r²SCAN single point with band energies, 6 runs (16 atoms, 500 k-points, spin-polarised): from 50 s (bands at 108 k-points) to 7.3 min (bands at 355 k-points) on 16 vCPUs, summing to 16 min.", "BoltzTraP2, band interpolation and Boltzmann transport, 3 runs (16 atoms, 16 bands): from 7 s (108 irreducible k-points) to 8 s (710 irreducible k-points) on 4 vCPUs (Intel Xeon), summing to 23 s.", "Together these used 4.4 vCPU-hours."]}}